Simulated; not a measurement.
{"formula": "TlBCl4", "space_group": "P-42_1c", "property": "effective masses", "method": {"name": "r²SCAN+rVV10 without spin–orbit coupling or phonons, as the bare bands' conductivity masses, averaged over each edge's carriers at 300 K", "program": "The DFT code and BoltzTraP2 26.3.1", "known_error": "Without spin–orbit coupling, masses in compounds of Tl, Pb, Bi, Po or At can be far off, and in our tests on two lead chalcogenides were about four times the measured ones or more."}, "notes": ["A carrier's mass is the harmonic mean over directions.", "The distance to the next band is the least at one k-point, among the states within 0.1 eV of the edge.", "Spin–orbit coupling on its heavy atoms can change the masses markedly.", "Coordinates of k are in the reciprocal axes of the conventional cell.", "The remaining notes are on the crystal's structure and ground state.", "Without spin–orbit coupling, the gap in r²SCAN+rVV10 of a halide of Tl or Pb is typically about 10% too narrow.", "With spin–orbit coupling a gap in r²SCAN+rVV10 is usually too narrow, so it needn't be nearer the real one than the gap without."], "caution": "The crystal's structure or ground state is in some doubt; see the notes after the results.", "values": {"electron_mass_mₑ": 1.0, "electron_masses_by_direction_mₑ": {"in the ab plane": 1.0, "along c": 0.94}, "electron_density_of_states_mass_mₑ": 2.5, "effective_density_of_conduction_states_at_300_K_per_cm3": 1e+20, "conduction_bottom_at": "near k = (0.45, 0, 0.5)", "distance_to_the_next_conduction_band_eV": 0.0, "hole_mass_mₑ": 1.7, "hole_masses_by_direction_mₑ": {"in the ab plane": 1.3, "along c": 4.3}, "hole_density_of_states_mass_mₑ": 4.9, "effective_density_of_valence_states_at_300_K_per_cm3": 2.7e+20, "valence_top_at": "near k = (0.45, 0, 0.5)", "distance_to_the_next_valence_band_eV": 0.0}, "structure": {"cell": {"a": 6.261, "c": 8.007}, "sites": [["Tl", "2a", 0, 0, 0], ["B", "2b", 0, 0, 0.5], ["Cl", "8e", 0.081, 0.2287, 0.366]], "relaxed_in": "r²SCAN+rVV10", "starting_structure": "a calculated one, made by putting other elements into a structure from the Materials Project or the Crystallography Open Database and relaxing it with the learned potential PET-OMat"}, "ground_state": {"method": "r²SCAN+rVV10", "program": "dft", "energy_above_hull_meV_per_atom": 11, "magnetic_order": "none"}, "notes_on_the_results": {"notes": ["Two bands meet at the conduction bottom, to within 5 meV.", "The remaining notes are on the crystal's structure and ground state.", "The crystal lies 11 meV per atom above another structure of this formula, one built by analogy with a form of TlAlBr₄, in space group P2/c."]}, "run_times": {"this_property": ["r²SCAN+rVV10 single point with band energies, 2 runs (12 atoms, 36 k-points): 10 s (bands at 1 k-point) and 20 s (bands at 30 k-points) on 4 vCPUs (Intel Xeon).", "r²SCAN+rVV10 single point with band energies, 5 runs (12 atoms, 36 k-points): from 22 s (bands at 187 k-points) to 41 s (bands at 320 k-points) on 16 vCPUs (Intel Xeon), summing to 2.3 min.", "BoltzTraP2, band interpolation and Boltzmann transport (12 atoms, 7 bands, 611 irreducible k-points): 17 s on 4 vCPUs (AMD EPYC).", "Together these used 40 vCPU-minutes."]}}